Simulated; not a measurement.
{"material": "GaN with Sb on 16.7% of the cation sites, stress-free", "series": ["GaN with 8 X on cation sites, in a cell of 48 formula units, stress-free: the element X changes", "GaN with n Sb on cation sites, in a cell of 48 formula units, stress-free: the number n changes"], "method": "Plane-wave PAW DFT in our DFT code, with static nuclei, in a neutral periodic cell of 48 formula units, Ga40Sb8N48. Structures were searched with the learned potential PET-MAD, which also proposed the steps, and relaxed on r²SCAN+rVV10's forces at the k-point (¼, ¼, ¼). Values in r²SCAN, PBEsol and LDA are each relaxed again in that functional, on its own lattice, and HSE06's are single points on the r²SCAN+rVV10 structures. Energies, gaps and charges are taken on four k-points that include Γ, after a search for lower electronic states, which also tries spin in the main method, and in the others if the gap is narrow. A gap is between the last filled and the first empty level there, a defect's included. The smooth cutoff is centred at 570 eV, or 510 eV in HSE06. The cell's size and c/a are free, and it keeps its hexagonal or cubic shape. The cations are in one fixed quasi-random arrangement. Coordinations are Hoppe's effective ones, with their weighted bond lengths. The layered structure is the wurtzite's own cell, relaxed with each column's mean buckling held at zero, so it needn't be a minimum. Rock salt and zinc blende have a quasi-random arrangement of their own. Two cells' levels are lined up by the mean electrostatic potential at their N atoms. There is no vibrational, surface or interface energy.", "known_errors": ["The checks against measurements give mean differences, for r²SCAN+rVV10 unless another method is named. Our marks were set beforehand. A value's is in brackets, and changes between compositions or stresses have to be within 50% of their size, with 80% going the right way.", "The lattice constant a, against AlScN and GaScN films: 0.8% off on 13 values (mark 1%); the changes are 31% off; 9 of 9 go the right way. This met our marks.", "The ratio c/a, against AlScN, AlBN, GaScN and ZnMgO films: 0.9% off on 20 values (mark 1.5%); the changes are 33% off; 12 of 12 go the right way. This met our marks.", "The HSE06 gap, against AlScN, AlBN, AlYN and ZnMgO films: 12% off on 13 values (mark 10%); the changes are 39% off; 7 of 8 go the right way. This missed our marks.", "The dopant's share past which rock salt is lower than wurtzite, against where it first appears in films: 33% off on 4 values (mark 25%). This missed our marks. It's 49% against 35 to 40% in AlScN, 37% against 58% in ZnMgO, and 19% against 30% in AlCrN.", "Other dopants weren't checked, nor the effects of vacancies or strain.", "VASP's r²SCAN+rVV10 differs by 1% on 7 energies (of 339 meV per formula unit on average).", "In undoped crystals, on 33 energies (of 350 meV per formula unit on average), the differences from the RPA are 3% for r²SCAN+rVV10, 5% for r²SCAN, 9% for PBEsol, 6% for LDA and 4% for HSE06.", "A doped cell's stress-free phases are searched twice, the second time harder. So a lower form may remain.", "Another quasi-random arrangement of the dopants changed 36 energies between phases by 5% on average, and 27 meV per formula unit at most."], "energy_over_the_wurtzite_phase_meV_per_formula_unit": {"layered hexagonal (held flat)": {"r²SCAN+rVV10": 384.2, "r²SCAN": 373.0, "PBEsol": 370.7, "LDA": 389.2, "HSE06": 373.2, "methods_agree_on_the_sign": "yes"}, "zinc blende": {"r²SCAN+rVV10": 6.6, "r²SCAN": 4.8, "PBEsol": 1.6, "LDA": 0.7, "HSE06": 9.2, "methods_agree_on_the_sign": "too close to tell"}}, "lowest_of_these": {"r²SCAN+rVV10": "wurtzite", "r²SCAN": "wurtzite", "PBEsol": "wurtzite or zinc blende (within 2 meV)", "LDA": "wurtzite or zinc blende (within 2 meV)", "HSE06": "wurtzite"}, "changes": {"from": "GaN, stress-free", "the layered hexagonal (held flat) phase's energy over the wurtzite phase's, in meV per formula unit": {"r²SCAN+rVV10": -106.0, "r²SCAN": -122.4, "PBEsol": -97.4, "LDA": -97.8, "HSE06": -116.5, "methods_agree_on_the_sign": "yes"}, "the zinc blende phase's energy over the wurtzite phase's, in meV per formula unit": {"r²SCAN+rVV10": -7.1, "r²SCAN": -9.2, "PBEsol": -10.0, "LDA": -10.1, "HSE06": -9.7, "methods_agree_on_the_sign": "yes"}, "the wurtzite phase's gap, in eV": {"r²SCAN+rVV10": -1.89, "r²SCAN": -1.9, "PBEsol": -1.54, "LDA": -1.73, "HSE06": -2.36, "methods_agree_on_the_sign": "yes"}, "the wurtzite phase's last filled and first empty levels, in eV": {"HSE06": [2.48, 0.12]}}, "phases": {"wurtzite": {"search": "PET-MAD relaxed 51 starts, of which 51 kept this phase, and r²SCAN+rVV10 refined 2.", "r²SCAN+rVV10": {"a_A": 3.257, "c_A": 5.258, "c_over_a": 1.615, "mean_u": 0.3717, "least_and_most_buckling_of_a_column_A": [0.52, 0.94], "volume_per_cation_site_A3": 24.15, "by_element": {"Ga": {"coordination": 4.0, "bond_A": 1.96, "bader_charge_e": 1.65}, "Sb": {"coordination": 3.5, "bond_A": 2.157, "bader_charge_e": 1.5}, "N": {"coordination": 3.8, "bond_A": 1.974, "bader_charge_e": -1.63}}}, "r²SCAN": {"a_A": 3.265, "c_A": 5.272}, "PBEsol": {"a_A": 3.26, "c_A": 5.274}, "LDA": {"a_A": 3.231, "c_A": 5.228}, "gap_eV": {"r²SCAN+rVV10": 0.48, "r²SCAN": 0.46, "PBEsol": 0.35, "LDA": 0.4, "HSE06": 0.9}}, "layered hexagonal (held flat)": {"r²SCAN+rVV10": {"a_A": 3.283, "c_A": 5.412, "c_over_a": 1.648, "mean_u": 0.5, "least_and_most_buckling_of_a_column_A": [0.0, 0.0], "volume_per_cation_site_A3": 25.26, "by_element": {"Ga": {"coordination": 3.4, "bond_A": 1.923, "bader_charge_e": 1.63}, "Sb": {"coordination": 3.3, "bond_A": 2.088, "bader_charge_e": 1.6}, "N": {"coordination": 3.3, "bond_A": 1.94, "bader_charge_e": -1.62}}}, "r²SCAN": {"a_A": 3.279, "c_A": 5.506}, "PBEsol": {"a_A": 3.29, "c_A": 5.41}, "LDA": {"a_A": 3.265, "c_A": 5.337}, "gap_eV": {"r²SCAN+rVV10": 0.68, "r²SCAN": 0.67, "PBEsol": 0.47, "LDA": 0.54, "HSE06": 1.13}, "last_filled_and_first_empty_levels'_shifts_from_the_wurtzite_phase_eV": {"HSE06": [-0.62, -0.4]}}, "rock salt": {"search": "PET-MAD relaxed 27 starts, of which 0 kept this phase, and r²SCAN+rVV10 refined 2.", "not_found": "In r²SCAN+rVV10 it distorted past our own limit of 0.40 Å rms. It ended 0.83 Å rms from that lattice's sites. That end lies at +522.1 meV per formula unit from the wurtzite phase."}, "zinc blende": {"search": "PET-MAD relaxed 51 starts, of which 51 kept this phase, and r²SCAN+rVV10 refined 4.", "r²SCAN+rVV10": {"a_A": 4.599, "volume_per_cation_site_A3": 24.32, "by_element": {"Ga": {"coordination": 4.0, "bond_A": 1.959, "bader_charge_e": 1.64}, "Sb": {"coordination": 3.4, "bond_A": 2.153, "bader_charge_e": 1.52}, "N": {"coordination": 3.7, "bond_A": 1.972, "bader_charge_e": -1.62}}}, "r²SCAN": {"a_A": 4.614}, "PBEsol": {"a_A": 4.604}, "LDA": {"a_A": 4.562}, "gap_eV": {"r²SCAN+rVV10": 0.69, "r²SCAN": 0.73, "PBEsol": 0.45, "LDA": 0.49, "HSE06": 1.16}, "last_filled_and_first_empty_levels'_shifts_from_the_wurtzite_phase_eV": {"HSE06": [-0.36, -0.09]}}}, "r²SCAN+rVV10_structure_of_the_wurtzite_phase": {"cell_A": [[9.77, 0.0, 0.0], [0.0, 11.282, 0.0], [0.0, 0.0, 10.516]], "fractional_positions": {"Ga": "0.9946 0.0021 0.0072; 0.1678 0.2426 0.9978; 0.0047 0.1676 0.2570; 0.1676 0.4059 0.2407; 0.9886 0.0136 0.5097; 0.1716 0.2512 0.5118; 0.9889 0.1578 0.7617; 0.1574 0.3946 0.7437; 0.0089 0.5007 0.9876; 0.1648 0.7514 0.9993; 0.0044 0.6648 0.2502; 0.1624 0.9173 0.2466; 0.0036 0.5012 0.5004; 0.1500 0.7660 0.5055; 0.9993 0.6666 0.7511; 0.1578 0.9225 0.7585; 0.3266 0.9942 0.9989; 0.5042 0.2443 0.0040; 0.3299 0.1598 0.2486; 0.4955 0.3980 0.2357; 0.5013 0.2471 0.5018; 0.3314 0.1663 0.7491; 0.3292 0.4890 0.9938; 0.4960 0.7480 0.9928; 0.5152 0.9364 0.2496; 0.5140 0.7638 0.5041; 0.4969 0.9167 0.7462; 0.8380 0.2606 0.0072; 0.6778 0.1820 0.2578; 0.6814 0.0139 0.5066; 0.8390 0.2538 0.5079; 0.6737 0.1675 0.7573; 0.8462 0.4137 0.7459; 0.6657 0.4896 0.9809; 0.8337 0.7464 0.0019; 0.8435 0.9211 0.2597; 0.6714 0.5030 0.4980; 0.8382 0.7545 0.5049; 0.6738 0.6631 0.7496; 0.8297 0.9131 0.7539", "Sb": "0.3310 0.9759 0.4890; 0.4860 0.4264 0.7345; 0.3354 0.6572 0.2620; 0.3328 0.5096 0.4910; 0.3317 0.6527 0.7392; 0.6523 0.9947 0.0139; 0.8265 0.4436 0.2464; 0.6594 0.6683 0.2390", "N": "0.0020 0.0038 0.1919; 0.1683 0.2414 0.1859; 0.0004 0.1729 0.4439; 0.1558 0.4094 0.4255; 0.9897 0.9979 0.6952; 0.1508 0.2240 0.6971; 0.9959 0.1654 0.9471; 0.1670 0.4068 0.9288; 0.0218 0.5033 0.1724; 0.1602 0.7533 0.1873; 0.0020 0.6678 0.4396; 0.1366 0.9324 0.4340; 0.0099 0.5002 0.6863; 0.1501 0.7653 0.6910; 0.0008 0.6676 0.9369; 0.1537 0.9189 0.9442; 0.3332 0.9947 0.1925; 0.4962 0.2296 0.1916; 0.3338 0.1593 0.4397; 0.5100 0.4110 0.4260; 0.3286 0.9979 0.6815; 0.5100 0.2408 0.6906; 0.3358 0.1606 0.9376; 0.4924 0.4048 0.9289; 0.3325 0.4749 0.1741; 0.5755 0.8139 0.1434; 0.3325 0.7875 0.4507; 0.5286 0.9349 0.4367; 0.3094 0.3839 0.6310; 0.5116 0.7514 0.6881; 0.3287 0.6584 0.9518; 0.4406 0.8878 0.9094; 0.6928 0.0206 0.2095; 0.8493 0.2599 0.1975; 0.6740 0.1768 0.4451; 0.8369 0.4162 0.4517; 0.6672 0.0009 0.6951; 0.8359 0.2479 0.6934; 0.6786 0.1802 0.9420; 0.8440 0.4197 0.9303; 0.6546 0.4176 0.1391; 0.8482 0.7566 0.1915; 0.6706 0.6759 0.4449; 0.8360 0.9191 0.4467; 0.6906 0.5002 0.6823; 0.8343 0.7491 0.6914; 0.6672 0.6601 0.9363; 0.8336 0.9128 0.9429"}}, "notes_on_the_results": {"doubts": ["In the r²SCAN+rVV10 relaxation's own k-point and electronic state, the zinc blende phase lies at 4.4 meV per formula unit, and not 6.6."]}, "run_times": ["one phase's search with PET-MAD, and its r²SCAN+rVV10 relaxations in our DFT code, 6 runs (96 atoms): 204 to 1,022 s each on 8 vCPUs (AMD EPYC, Intel Xeon).", "one route's r²SCAN+rVV10 relaxations and elastic bands in our DFT code, with starts and steps from PET-MAD (96 atoms): 14,624 s on 8 vCPUs (Intel Xeon).", "r²SCAN+rVV10 single points in our DFT code, with a search for lower electronic states and Bader charges (96 atoms): 1,182 s on 8 vCPUs (AMD EPYC).", "the phases, bands and saddle relaxed again in r²SCAN, in our DFT code, with steps from PET-MAD (96 atoms): 21,886 s on 8 vCPUs (AMD EPYC 9755).", "r²SCAN single points in our DFT code, with a search for lower electronic states (96 atoms): 880 s on 8 vCPUs (AMD EPYC 9755).", "the phases, bands and saddle relaxed again in PBEsol, in our DFT code, with steps from PET-MAD (96 atoms): 9,954 s on 8 vCPUs (AMD EPYC 9755).", "PBEsol single points in our DFT code, with a search for lower electronic states (96 atoms): 683 s on 8 vCPUs (AMD EPYC 9755).", "the phases, bands and saddle relaxed again in LDA, in our DFT code, with steps from PET-MAD (96 atoms): 13,376 s on 8 vCPUs (AMD EPYC).", "LDA single points in our DFT code, with a search for lower electronic states (96 atoms): 784 s on 8 vCPUs (AMD EPYC).", "HSE06 single points in our DFT code, with a search for lower electronic states (96 atoms): 6,009 s on 16 vCPUs (AMD EPYC)."]}